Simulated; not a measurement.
{"formula": "Na3Ca3AlSb4", "space_group": "P6_3mc", "property": "Mössbauer parameters", "of": {"nucleus": "121Sb"}, "method": {"name": "r²SCAN+rVV10", "program": "dft", "known_error": "In our tests its isomer shifts missed 16 measured ones by 0.5 mm/s on average, and its quadrupole couplings missed 83 measured ones of various elements, three of them Sb's, by 10% in the median."}, "notes": ["The parameters are for atoms at rest. Velocities are for the γ ray of 37.13 keV. The coupling is eQVzz, for the ground level's tabulated quadrupole moment Q of −543 mb (Stone, IAEA, INDC(NDS)-0833, 2021). A site's number counts its element's sites in the structure's order.", "The isomer shift is against InSb, from the density at the nucleus by a straight line that is fitted to the measured shifts of 16 sites. In our tests that line put InSb itself at +0.47 mm/s, and not at zero. How well it ranks similar crystals hasn't been tested.", "Spin–orbit coupling is left out, which can move the gradients at and beside Sb. In our tests it moved some heavy elements' by next to nothing, and Bi's in Bi₂Se₃ by over half.", "The remaining notes are on the crystal's structure and ground state.", "Without spin–orbit coupling, a narrow gap in r²SCAN+rVV10 of a compound of Sb, Te, Hg or Tl can be too wide as well as too narrow."], "structure": {"cell": {"a": 9.974, "c": 7.578}, "sites": [["Na", "6c", 0.1409, 0.8591, 0], ["Ca", "6c", 0.4791, 0.5209, 0.3227], ["Al", "2b", "1/3", "2/3", 0.6973], ["Sb", "2b", "1/3", "2/3", 0.0556], ["Sb", "6c", 0.1874, 0.8126, 0.5913]], "relaxed_in": "r²SCAN+rVV10", "starting_structure": "a measured one from the Crystallography Open Database"}, "values": {"sites": {"Sb1": {"isomer_shift_mm_per_s": 1.29, "quadrupole_coupling_mm_per_s": -2.13, "Vzz_1e21_V_per_m2": 4.86, "asymmetry": 0, "Vzz_axis": "along c (towards a neighbouring Al)"}, "Sb2": {"isomer_shift_mm_per_s": 1.33, "quadrupole_coupling_mm_per_s": -4.54, "Vzz_1e21_V_per_m2": 10.4, "asymmetry": 0.5, "Vzz_axis": "towards a neighbouring Al"}}, "mean_isomer_shift_mm_per_s": 1.32}, "ground_state": {"method": "r²SCAN+rVV10", "program": "dft", "energy_above_hull_meV_per_atom": 0, "magnetic_order": "none"}, "notes_on_the_results": {"notes": ["By Löwdin's projections, Sb1's valence shell holds 1.58 s and 4.26 p electrons, of which the p orbital along the axis of Vzz holds 1.28 electrons, and the two across it 1.49 each on average; Sb2's valence shell holds 1.58 s and 4.32 p electrons, of which the p orbital along the axis of Vzz holds 1.28 electrons, and the two across it 1.52 each on average. These counts move charge from anions to cations, so they compare only between sites with like neighbours, and to about 0.03 electron. In our tests such counts followed large changes of a gradient, but not always those of about 10%. In a few test crystals an s electron was worth about −19 mm/s of shift, and a p electron +1."]}, "run_times": {"this_property": ["r²SCAN+rVV10 single point with electric field gradients (22 atoms, 80 k-points): 21 s on 16 vCPUs (AMD EPYC).", "r²SCAN+rVV10 single point (22 atoms, 80 k-points): 22 s on 16 vCPUs (AMD EPYC).", "Together these used 11 vCPU-minutes."]}}